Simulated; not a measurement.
{"formula": "Mn2TaAl", "space_group": "P4/mmm", "property": "optical response and colour of a metal", "method": {"name": "r²SCAN", "program": "dft", "known_error": "In our tests on 21 metals, its reflectance near 633 nm missed the measured one by 4 percentage points in the median, but by 19 to 28 in copper, TiN and AuAl₂, and in an earlier test by 38 in VN."}, "notes": ["The spectrum is that of independent particles, without local fields or spin–orbit coupling. The free electrons' damping isn't calculated, but taken as 0.1 eV. The transitions between bands are smeared by 0.1 eV, and their lifetimes, which would smooth peaks and dips, are left out.", "A reflectance is a flat surface's at normal incidence, and the colour is that of its mirror reflection in daylight. They and ε are means over polarisations. The film is free-standing and has that mean ε, and the sunlight is AM1.5G. The sphere is far smaller than the wavelength, and a value for a range is a mean over photon energy.", "These are the figures of the magnetic order that is given, and can change much with that order. The plasma energy and colour can be far off if the moments are false.", "The lowest plasmon is taken as the first energy at which ε₁ rises through zero with an ε₂ under 2, or under 5 if that zero is sharp. The strongest peak of energy loss can lie far higher. Over 8 eV ε₁ often grazes zero, so the plasmon can be many eV wide, and another zero could have counted. Its energy hasn't been tested against measurement.", "The remaining notes are on the crystal's structure and ground state.", "The magnetic orders were compared without spin–orbit coupling, which is strong on Ta, and can change which is lowest.", "r²SCAN can give a metal moments that are too large, or that the real one lacks, and can choose the wrong order.", "r²SCAN's large moments on Mn made several metals' volumes over 5% too large in our tests."], "caution": "The crystal's structure or ground state is in some doubt; see the notes after the results.", "structure": {"cell": {"a": 3.169, "c": 5.915}, "sites": [["Mn", "2g", 0, 0, 0.2488], ["Ta", "1c", 0.5, 0.5, 0], ["Al", "1d", 0.5, 0.5, 0.5]], "relaxed_in": "r²SCAN", "starting_structure": "a calculated one from the Open Quantum Materials Database"}, "values": {"unscreened_plasma_energy_of_free_electrons_eV": 4.44, "least_unscreened_plasma_energy_over_polarisations_eV": 4.1, "polarisation_of_plasmon_and_onset": "across c", "lowest_plasmon_eV": 19.62, "interband_onset_eV": null, "reflectance_percent": {"450 nm": 50, "550 nm": 47, "633 nm": 50, "650 nm": 50}, "permittivity_at_633_nm": {"ε1": 3.3, "ε2": 19}, "interband_ε2": {"0.5 eV": 25, "0.75 eV": 23, "1 eV": 26, "1.25 eV": 25, "1.5 eV": 23, "2 eV": 19, "3 eV": 15, "5 eV": 11}, "colour_CIELAB": {"L*": 75, "a*": 3, "b*": -1, "C*": 3}, "sunlight_absorbed_by_an_opaque_piece_percent": 46, "daylight_through_a_10_nm_film_percent": 26, "width_of_hyperbolic_range_eV": 0.0, "absorption_of_a_small_sphere_in_water_um2_per_um3": {"400 to 700 nm": 13, "700 to 1350 nm": 5.6}, "mean_interband_ε2_from_800_to_2500_nm": 24}, "ground_state": {"method": "r²SCAN", "program": "dft", "energy_above_hull_meV_per_atom": 82, "magnetic_order": "ferrimagnetic", "kind_of_order_is_decided_in_this_method": false}, "notes_on_the_results": {"notes": ["The free electrons' plasma energy is 4.44 eV (4.6 across c and 4.1 along c). The plasmon is given for light polarised across c, where the crystal conducts best. That polarisation's ε₁ first rises through zero at 1.05 eV, but with an ε₂ of 28 that is too damped to count as a plasmon. The lowest zero that is sharp, or has little loss, is the plasmon at 19.62 eV.", "For light polarised across c, the ε₂ of the transitions between bands is already over 1 at 0.3 eV, the lowest energy that is looked at, so no onset is given. A clear window, in which it stays under 1 just above the plasmon, is looked for only where the plasmon lies under 5 eV.", "At 633 nm, depending on the polarisation, it reflects 48% across c and 54% along c, a contrast of 6 points.", "The absorption of a small sphere of it in water has no strong, clear peak between 0.5 and 5 eV, but rises to 49 μm² per μm³ by 5 eV. The sphere's plasmon needs ε₁ near −3.5 and a small ε₂.", "From 0.76 eV to 1.05 eV, ε₁ is negative for one polarisation and positive for another, and that is the widest of several such stretches. But to count as hyperbolic it has to be larger in size than ε₂ in both, and no such range is 0.05 eV wide. Within that stretch it comes nearest at 0.83 eV, where ε is −4.4 + 29i across c and 4.0 + 28i along c.", "The remaining notes are on the crystal's structure and ground state.", "Another structure of this formula, one from the Materials Project in space group Fm-3m, lies 58 meV per atom below the crystal.", "The magnetic order is undecided, since the lowest states are too close to rank with confidence."]}, "run_times": {"this_property": ["r²SCAN single point with independent-particle optics (4 atoms, 3,600 k-points, 1,800-point k-mesh for the optics, 61 bands, k·p interpolation between the k-points, spin-polarised): 3.6 min on 4 vCPUs (Intel Xeon)."]}}